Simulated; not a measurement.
{"formula": "Sc13Al2", "space_group": "P-1", "property": "plasma frequency and Fermi velocity", "method": {"name": "r²SCAN", "program": "The DFT code and BoltzTraP2 26.3.1", "known_error": "In our tests on 28 metals, its plasma frequencies missed the measured ones by 13% in the median and were mostly too high, most of all in the magnets Fe and FeSn, at 1.7 and 2.6 times the measured."}, "notes": ["BoltzTraP2 interpolated the bands from 2354 irreducible k-points. The sums over the Fermi surface are at 300 K, without spin–orbit coupling. The plasma frequency is Drude's, unscreened. All electrons are taken to have one mean free path λ, which isn't calculated. Correlations that make electrons heavier are left out.", "These are the figures of the magnetic order that is given, and can change much with that order."], "caution": "The crystal's structure or ground state is in some doubt; see the notes after the results.", "structure": {"cell": {"a": 6.118, "b": 7.866, "c": 8.382, "alpha": 63.87, "beta": 89.07, "gamma": 79.88}, "sites": [["Sc", "1a", 0, 0, 0], ["Sc", "2i", 0.0423, 0.5018, 0.7086], ["Sc", "2i", 0.24, 0.0014, 0.5743], ["Sc", "2i", 0.252, 0.206, 0.1569], ["Sc", "2i", 0.2783, 0.6493, 0.9673], ["Sc", "2i", 0.4358, 0.168, 0.8178], ["Sc", "2i", 0.4665, 0.4001, 0.3813], ["Al", "2i", 0.1579, 0.7777, 0.3594]], "relaxed_in": "r²SCAN", "starting_structure": "a calculated one from the Alexandria database"}, "values": {"plasma_frequency_eV": 0.97, "rms_fermi_velocity_1e5_m_per_s": 0.96, "resistivity_times_mean_free_path_1e-16_ohm_m2": 55.0, "lowest_plasma_frequency_eV": 0.85, "highest_plasma_frequency_eV": 1.13, "resistivity_times_mean_free_path_along_best_axis_1e-16_ohm_m2": 44.1, "resistivity_times_mean_free_path_along_worst_axis_1e-16_ohm_m2": 69.3, "spin_polarisation_of_current_percent": 14}, "ground_state": {"method": "r²SCAN", "program": "dft", "energy_above_hull_meV_per_atom": 117, "magnetic_order": "ferrimagnetic", "kind_of_order_is_decided_in_this_method": false}, "notes_on_the_results": {"notes": ["The plasma frequency is 1.13 eV at 13° from [011], 0.92 at 20° from [11−1] and 0.85 at 4° from [1−11], with a root mean square of 0.97.", "The resistivity times λ is 44.1 × 10⁻¹⁶ Ω m² at 11° from [011], 57.4 at 23° from [11−1] and 69.3 at 2° from [1−11], with a harmonic mean of 55.0.", "The mean plasma frequency is 0.74 eV for the majority spin and 0.64 eV for the minority spin, which add in squares. In these sums the two spins have 0.46 and 0.47 states per eV and atom, with root-mean-square velocities of 1.04 and 0.89 × 10⁵ m/s. With one relaxation time, the current's spin polarisation is 14%, in favour of the majority spin.", "The remaining notes are on the crystal's structure and ground state.", "The magnetic order is undecided, since the lowest states are too close to rank with confidence. DFT often gives a metal weak moments that the real one lacks, so this one's may not be real."]}, "run_times": {"this_property": ["r²SCAN single point with band energies, 11 runs (15 atoms, 288 k-points, spin-polarised): from 3.3 min (bands at 106 k-points) to 7.5 min (bands at 588 k-points) on 16 vCPUs, summing to 51 min.", "BoltzTraP2, band interpolation and Boltzmann transport, 4 runs (15 atoms, 23 bands): from 5 s (106 irreducible k-points) to 32 s (2,354 irreducible k-points) on 4 vCPUs (AMD EPYC), summing to 51 s.", "Together these used 14 vCPU-hours."]}}